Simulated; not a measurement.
{"formula": "C16H16Cl2N4", "space_group": "P-1", "property": "orbital make-up of the electronic states", "method": {"name": "r²SCAN+rVV10, with Löwdin's projections of the states", "program": "our DFT code", "known_error": "In our tests on 61 crystals, our DFT code and VASP agreed within 0.05 eV on a centre and 1 point on a share nine times in ten, but another choice of orbitals often changes a share by 10 to 60% of itself, and typically moves a centre by 0.1 eV, or by 0.3 for an early metal's d and 0.7 for a metal's p."}, "notes": ["Our DFT code projects the states on free atoms' orbitals, made orthogonal by Löwdin's method, and our own script averages over energy, so counts and shares are approximate.", "A shell's centre is the mean energy of the middle 80% of its filled states, over all its element's atoms, and its marks are the means around their 10% and 90% points. Its count includes its share of the bonds, so a formally empty shell has one too.", "What a shell has below the lowest energy that is counted, as in the 2s bands of N, O and F, is left out, so its count can be short.", "Energies are from the valence-band top, and states are counted down to −12 eV. A shell may have gaps between its marks, so its centre is a mean and needn't be a level. Weight in a distant band can pull a mark far out, and the centre too.", "The shares of the highest filled and the lowest empty state are means over any states that are degenerate with them. Those within 0.3 eV can differ, since a flatter band nearby can outweigh that state.", "The rest of the states lies in shells that aren't named, such as most elements' outer s, or in no orbital, as between the atoms.", "The remaining notes are on the crystal's structure and ground state.", "In a crystal of molecules, the gap in r²SCAN+rVV10 was typically 35 to 45% narrower than by G₀W₀ in our tests."], "structure": {"cell": {"a": 7.855, "b": 9.768, "c": 11.427, "alpha": 92.73, "beta": 101.86, "gamma": 113.54}, "sites": [["C", "2i", 0.0259, 0.283, 0.1997], ["C", "2i", 0.0217, 0.0447, 0.2726], ["C", "2i", 0.028, 0.8221, 0.7059], ["C", "2i", 0.0809, 0.2659, 0.4195], ["C", "2i", 0.2531, 0.4728, 0.9715], ["C", "2i", 0.2715, 0.5114, 0.8581], ["C", "2i", 0.2974, 0.8738, 0.4647], ["C", "2i", 0.317, 0.7978, 0.6712], ["C", "2i", 0.3556, 0.5811, 0.0725], ["C", "2i", 0.3348, 0.8461, 0.357], ["C", "2i", 0.3899, 0.6568, 0.8411], ["C", "2i", 0.3903, 0.6982, 0.7193], ["C", "2i", 0.4186, 0.6956, 0.5371], ["C", "2i", 0.4777, 0.7259, 0.0608], ["C", "2i", 0.4495, 0.6733, 0.4222], ["C", "2i", 0.4937, 0.7609, 0.9463], ["H", "2i", -0.0054, 0.6148, 0.7814], ["H", "2i", 0.0226, 0.0336, 0.663], ["H", "2i", 0.0363, 0.3547, 0.4413], ["H", "2i", 0.0508, 0.0174, 0.8185], ["H", "2i", 0.0635, 0.1927, 0.4895], ["H", "2i", 0.0607, 0.7737, 0.8909], ["H", "2i", 0.1769, 0.3163, 0.2013], ["H", "2i", 0.1759, 0.0852, 0.2824], ["H", "2i", 0.1582, 0.3593, 0.9795], ["H", "2i", 0.2325, 0.3204, 0.4212], ["H", "2i", 0.2418, 0.9543, 0.486], ["H", "2i", 0.3107, 0.9344, 0.8027], ["H", "2i", 0.3052, 0.9059, 0.2836], ["H", "2i", 0.3424, 0.5553, 0.162], ["H", "2i", 0.4418, 0.1916, 0.8591], ["H", "2i", 0.493, 0.4078, 0.5962], ["N", "2i", 0.2394, 0.8877, 0.7159], ["N", "2i", 0.3377, 0.7962, 0.5547], ["N", "2i", 0.4089, 0.7462, 0.3344], ["N", "2i", 0.4529, 0.6367, 0.6374], ["Cl", "2i", 0.134, 0.3754, 0.7337], ["Cl", "2i", 0.3472, 0.0574, 0.0656]], "relaxed_in": "r²SCAN+rVV10", "starting_structure": "a measured one from the Crystallography Open Database"}, "values": {"filled_shells": {"C 2p": {"electrons_per_atom": 2.7, "centre_eV": -5.13, "lower_mark_eV": -9.2, "upper_mark_eV": -1.4}, "H 1s": {"electrons_per_atom": 0.6, "centre_eV": -5.33, "lower_mark_eV": -8.8, "upper_mark_eV": -3.3}, "N 2p": {"electrons_per_atom": 3.4, "centre_eV": -4.52, "lower_mark_eV": -9.5, "upper_mark_eV": -0.8}, "Cl 3p": {"electrons_per_atom": 5.1, "centre_eV": -3.67, "lower_mark_eV": -6.8, "upper_mark_eV": -1.8}}, "shares_within_0.3_eV_of_the_valence_band_top_percent": {"C 2p": 51, "N 2p": 42, "H 1s": 2, "Cl 3p": 1, "the rest": 4}, "shares_within_0.3_eV_of_the_conduction_band_bottom_percent": {"C 2p": 63, "N 2p": 31, "Cl 3p": 1, "the rest": 5}, "shares_of_the_highest_filled_state_percent": {"C 2p": 54, "N 2p": 40, "H 1s": 1, "Cl 3p": 1, "the rest": 4}, "shares_of_the_lowest_empty_state_percent": {"C 2p": 63, "N 2p": 32, "H 1s": 1, "the rest": 5}}, "ground_state": {"method": "r²SCAN+rVV10", "program": "our DFT code", "energy_above_hull_meV_per_atom": 271, "magnetic_order": "none"}, "notes_on_the_results": {"notes": ["The remaining notes are on the crystal's structure and ground state.", "Its volume ends 7% smaller than in the measured structure from which it began. The calculation leaves out thermal and zero-point expansion."]}, "run_times": {"this_property": ["Our DFT code, r²SCAN+rVV10 single point with density of states (76 atoms, 36 k-points, 280-point k-mesh for the density of states): 7.2 min on 16 vCPUs (Intel Xeon)."]}}